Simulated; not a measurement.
{"material": "amorphous Y₀.₈Si₀.₂O₁.₆ on 4H-SiC", "family": "amorphous insulators on GaN and silicon carbide", "design": {"channel": "4H-SiC", "host": "Y", "guest": "Si", "share": 0.2, "nitrogen": 0}, "what": "band alignment of amorphous Y₀.₈Si₀.₂O₁.₆ on 4H-SiC(0001)", "method": "The line-up is the mean of 10 stacks in r²SCAN, and the insulator's edges are the median of 6 vibrating cells in dielectric-dependent PBE0. All were quenched with the learned potential PET-MAD. The channel's edges are HSE06's, with spin–orbit coupling. The code is our DFT code, but for the channel's lattice and spin–orbit shift and the permittivity, which are VASP's. The interfaces are abrupt, with no interlayer. A stack has a gap if r²SCAN gives it over 0.3 eV at its one k-point. The others are averaged in, and the barriers are unsound if they are the majority. The optical permittivity is from r²SCAN in VASP.", "check_against_measurements": {"summary": "Barriers for holes were compared with 18 photoemission values from three groups, mostly of simple oxides on GaN. A change of insulator within one group's values was 0.63 eV off, against 1.03 eV for predicting no change, but among the metal oxides alone it was hardly better than predicting no change. Barriers for electrons failed the same check (1.6 eV off, no better than no change), and oxynitrides, the interface's own dipole and the other properties are unchecked.", "properties": {"barrier for holes": {"bar": "missed, with an error in a change of 0.63 eV, where 0.5 was allowed and predicting no change gives 1.03", "least_change_taken_as_resolved": "0.65 eV"}}, "failed": {"barrier for electrons": "an error in a change of 1.63 eV, against a bar of 0.50 and 1.60 for predicting no change"}}, "known_limit": "Against 12 measured cases on GaN and SiC, ten of this method's conduction edges were within about 0.8 eV, as often high as low. MgO's was about 3 eV too low, and that of an oxide of Al and Ti 1.5 eV too high. So a change in the barrier for electrons between insulators was no better than predicting none.", "caveats": ["By our own rule, a cell is partly crystallised if its cations' strongest Bragg peak is over half a perfect crystal's. Glassy ones have 0.15 to 0.4 of it, and some lie between.", "The hybrid's gaps of these glasses can miss those of real films by about 2 eV either way. Silica's is 9.9 eV against a measured 8.9 (Afanas'ev and Stesmans, 2000), and MgO's barriers on GaN are 2.3 eV for holes and 0.1 for electrons, against a measured 1.2 and 2.8 (Supardan and colleagues, 2019)."], "percent_of_stacks_with_a_gap": 100.0, "channel_gap_ev": 3.137, "values": {"electron_barrier_ev": 0.514, "hole_barrier_ev": 2.619, "insulator_gap_ev": 6.27, "density_g_cm3": 4.62, "optical_permittivity": 3.504}, "standard_errors_of_sampling": {"electron_barrier_ev": 0.163, "hole_barrier_ev": 0.132, "insulator_gap_ev": 0.09, "density_g_cm3": 0.052, "optical_permittivity": 0.036}, "partly_crystallised_but_counted_with_the_rest": {"stacks": "0 of 10", "cells_of_the_glass": "0 of 6"}, "definitions": "The barrier for holes is the channel's valence edge less the insulator's, and that for electrons is the insulator's conduction edge less the channel's. By our own rule, the glass's valence edge passes over one filled level for every 20 anions, which in oxides usually puts it 0.2 to 0.7 eV under the highest, and with nitrogen can put it further. Its conduction edge passes over up to as many empty levels that are spread over fewer than ten atoms.", "run_times": ["r²SCAN and HSE06 on the channel's crystal in our DFT code (8 atoms): 8 s on 16 vCPUs (Intel Xeon).", "melt, quench and vibrations of the glass with PET-MAD, 6 runs (104 atoms): 2,905 to 3,006 s each on 4 vCPUs (AMD EPYC).", "r²SCAN relaxation of the glass in our DFT code, 6 runs (104 atoms): 149 to 583 s each on 16 vCPUs (AMD EPYC, Intel Xeon).", "levels of the glass in our DFT code, once with HSE06 and twice with dielectric-dependent PBE0, 6 runs (104 atoms): 224 to 432 s each on 16 vCPUs (AMD EPYC, Intel Xeon).", "melt and quench of the insulator on the channel with PET-MAD, 10 runs (271 atoms): 618 to 1,566 s each on 16 vCPUs (AMD EPYC, Intel Xeon).", "r²SCAN relaxation of the stack in our DFT code, 10 runs (367 atoms): 210 to 615 s each on 16 vCPUs (AMD EPYC, Intel Xeon)."]}